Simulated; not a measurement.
{"formula": "C12H10Hg", "space_group": "P2_1/c", "property": "electric field gradients and quadrupole couplings", "method": {"name": "r²SCAN+rVV10", "program": "dft", "known_error": "These runs use's own PAW data, which differ from the ground state's."}, "notes": ["The gradients are for atoms at rest. Vzz is the tensor's principal value of largest size. A coupling is the size of eQVzz/h, for the isotope's tabulated quadrupole moment Q (Stone, IAEA, INDC(NDS)-0833, 2021). A site's number counts its element's sites in the structure's order.", "Spin–orbit coupling is left out, which can move the gradients at and beside Hg. In our tests it moved some heavy elements' by next to nothing, and Bi's in Bi₂Se₃ by over half.", "We haven't compared a gradient at Hg with measurement, so the known error doesn't cover it.", "Our tests had no ²H. Where water or a CH₃, NH₃ or NH₄ group turns, a measured coupling is an average, and can be far smaller.", "The remaining notes are on the crystal's structure and ground state.", "In a crystal of molecules, the gap in r²SCAN+rVV10 was typically 35 to 45% narrower than by G₀W₀ in our tests."], "values": {"sites": {"Hg": {"Vzz_1e21_V_per_m2": -124, "asymmetry": 0.13, "Vzz_axis": "towards a neighbouring C", "isotope": "201Hg", "quadrupole_coupling_size_MHz": 1163, "highest_NQR_line_MHz": 583}, "C1": {"Vzz_1e21_V_per_m2": 3.2, "asymmetry": 0.13}, "C2": {"Vzz_1e21_V_per_m2": 3.11, "asymmetry": 0.26}, "C3": {"Vzz_1e21_V_per_m2": 3.15, "asymmetry": 0.22}, "C4": {"Vzz_1e21_V_per_m2": 3.62, "asymmetry": 0.08}, "C5": {"Vzz_1e21_V_per_m2": 3.15, "asymmetry": 0.14}, "C6": {"Vzz_1e21_V_per_m2": 3.3, "asymmetry": 0.06}, "H1": {"Vzz_1e21_V_per_m2": 2.74, "asymmetry": 0.08, "isotope": "2H", "quadrupole_coupling_size_MHz": 0.189, "highest_NQR_line_MHz": 0.145}, "H2": {"Vzz_1e21_V_per_m2": 2.77, "asymmetry": 0.07, "isotope": "2H", "quadrupole_coupling_size_MHz": 0.192, "highest_NQR_line_MHz": 0.147}, "H3": {"Vzz_1e21_V_per_m2": 2.79, "asymmetry": 0.06, "isotope": "2H", "quadrupole_coupling_size_MHz": 0.193, "highest_NQR_line_MHz": 0.148}, "H4": {"Vzz_1e21_V_per_m2": 2.78, "asymmetry": 0.07, "isotope": "2H", "quadrupole_coupling_size_MHz": 0.192, "highest_NQR_line_MHz": 0.147}, "H5": {"Vzz_1e21_V_per_m2": 2.7, "asymmetry": 0.07, "isotope": "2H", "quadrupole_coupling_size_MHz": 0.187, "highest_NQR_line_MHz": 0.143}}}, "structure": {"cell": {"a": 5.592, "b": 7.871, "c": 11.325, "beta": 114.17}, "sites": [["Hg", "2a", 0, 0, 0], ["C", "4e", 0.1387, 0.2238, 0.2981], ["C", "4e", 0.2196, 0.1596, 0.7297], ["C", "4e", 0.3093, 0.181, 0.4237], ["C", "4e", 0.3599, 0.6254, 0.5864], ["C", "4e", 0.4439, 0.744, 0.5195], ["C", "4e", 0.4672, 0.0855, 0.7866], ["H", "4e", 0.0544, 0.6665, 0.2448], ["H", "4e", 0.0883, 0.1249, 0.6317], ["H", "4e", 0.251, 0.0889, 0.4781], ["H", "4e", 0.3199, 0.7217, 0.9203], ["H", "4e", 0.4767, 0.0064, 0.2689]], "relaxed_in": "r²SCAN+rVV10", "starting_structure": "a measured one from the Crystallography Open Database"}, "ground_state": {"method": "r²SCAN+rVV10", "program": "dft", "energy_above_hull_meV_per_atom": 218, "magnetic_order": "none"}, "notes_on_the_results": {"notes": ["Among the atoms of Hg, Vzz lies along 2 different directions.", "The remaining notes are on the crystal's structure and ground state.", "Its volume ends 5% smaller than in the measured structure from which it began. The calculation leaves out thermal and zero-point expansion."]}, "run_times": {"this_property": ["r²SCAN+rVV10 single point with electric field gradients (46 atoms, 90 k-points): 42 s on 4 vCPUs (Intel Xeon)."]}}